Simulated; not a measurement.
{"formula": "AgMn(SeO4)2", "space_group": "P-1", "property": "magnetic ground state among collinear orders", "method": {"name": "r²SCAN", "program": "dft", "known_error": "On insulators without a U in our tests, it told rightly whether a magnet has a net moment or is an antiferromagnet in 124 of 135, missed measured ordered moments by 0.4 μB on average, and gave an order to 9 of 22 that really have none. Its competing phases and elements may have used any of our builds. Put on one zero, their energies agreed within 0.13 meV per atom in nine of ten, but about one magnetic run in fifty ended in another state."}, "notes": ["The moments are spins alone, and a site's is that within a sphere whose radius is about 0.4 of its atom's shortest bond.", "A label such as O2 counts that element's sites, in the structure's order."], "caution": "Some of these results are doubtful; see the notes after them.", "structure": {"cell": {"a": 4.806, "b": 4.879, "c": 7.811, "alpha": 75.79, "beta": 73.01, "gamma": 62.22}, "sites": [["Ag", "1a", 0, 0, 0], ["Mn", "1h", 0.5, 0.5, 0.5], ["Se", "2i", 0.2299, 0.2437, 0.2639], ["O", "2i", 0.1191, 0.4701, 0.6538], ["O", "2i", 0.2207, 0.9021, 0.3282], ["O", "2i", 0.3061, 0.3191, 0.0458], ["O", "2i", 0.4782, 0.7564, 0.6601]], "relaxed_in": "r²SCAN", "starting_structure": "a calculated one from the Alexandria database"}, "values": {"magnetic_order": "antiferromagnetic", "kind_of_order_is_decided_in_this_method": true, "net_moment_μB_per_formula_unit": 0.0, "site_moments_μB": {"Mn": [3.29, -3.29], "O2": [0.03, -0.03]}, "list_of_orders_from_another_structure_or_filling": [{"order": "spins opposed in 2/3 of the Mn–Mn pairs at 4.88 Å and 1/3 at 7.87 Å", "energy_meV_per_magnetic_atom": -26}, {"order": "the ground state's order (spins opposed in 2/3 of the Mn–Mn pairs at 4.88 Å and 2/3 at 7.87 Å)", "energy_meV_per_magnetic_atom": -26}, {"order": "parallel spins", "energy_meV_per_magnetic_atom": 0}, {"order": "spins opposed in none of the Mn–Mn pairs at 4.88 Å and all at 7.87 Å", "energy_meV_per_magnetic_atom": 2.3}]}, "ground_state": {"method": "r²SCAN", "program": "dft", "energy_above_hull_meV_per_atom": 94}, "notes_on_the_results": {"notes": ["By their coarse meshes of k-points, the list's energies can be several meV off.", "The crystal's relaxation began in space group R-3 with 12 atoms in the primitive cell, and didn't keep that symmetry.", "Spins are opposed in all of the Mn–Mn pairs at 4.81 Å and in none at 4.88 Å. The spins form alternating (101) layers, 4.0 Å apart.", "This is the lowest state found from ten collinear starts. The list's distances and energies, per Mn, are from rougher runs with fewer k-points, on the structure to which parallel spins first relaxed. With the two compared states relaxed and with the full k-points, this state lies 4.9 meV per Mn below parallel spins. The order that is lowest in the list has no final run to set against this one, so the pattern of the opposed spins is in doubt. In the list, the states at 0 and +2.3 are metals.", "Parallel spins gain 270 meV per Mn on leaving the crystal's symmetry, under which the electrons share a degenerate level's orbitals equally. That comes from filling some of those orbitals rather than others, together with the distortion, and mostly from the filling if the atoms hardly move. The comparison of the orders allows for it.", "The list is from before parallel spins gained 270 meV per Mn, so its differences hold much of that gain, and aren't couplings of the spins.", "Without a U, the gap in r²SCAN of a compound with moments on an open d shell can be several times too narrow."]}}